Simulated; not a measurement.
{"material": "amorphous Si₅₅Y₃₆Mg₉ oxide", "nominal_atomic_percent": {"Mg": 3.3, "O": 63.37, "Si": 20.15, "Y": 13.19}, "how_its_cells_were_made": "The learned potential PET-MAD-S 1.6 cooled 6 melts of about 99 atoms (starting temperature 3800 to 4300 K) at 83 to 95 K/ps, with its pressure corrected to DFT's, to 45% of their starting temperature, and then to 300 K in a few ps. VASP, in r²SCAN+rVV10 without spin, then relaxed each glass's atoms and volume at 0 K. Springs kept the hot anions from pairing. So fast a quench leaves more disorder than a real glass has, and the composition may really crystallise or unmix.", "cell": "Number 1 of 6. One cell's values scatter about the glass's.", "atoms_in_the_cell": {"Mg": 3, "O": 64, "Si": 20, "Y": 14}, "structure": {"method": "A learned potential's quench, last relaxed in r²SCAN+rVV10 by our DFT code.", "cubic_cell_side_angstrom": 10.933, "positions_angstrom": {"Mg": [[1.26, 10.77, 1.69], [7.01, 6.66, 8.71], [10.35, 6.46, 2.88]], "O": [[7.28, 1.86, 7.73], [3.05, 10.83, 6.02], [4.86, 6.88, 4.83], [8.2, 6.81, 2.25], [4.84, 4.63, 0.48], [6.7, 3.52, 9.75], [1.11, 7.12, 1.36], [7.89, 1.54, 0.22], [6.25, 4.13, 5.07], [2.21, 1.47, 2.07], [7.71, 4.12, 1.56], [5.0, 9.2, 5.65], [7.63, 10.15, 9.16], [10.55, 7.88, 4.26], [9.99, 5.56, 8.93], [4.51, 2.73, 2.95], [3.45, 7.36, 10.08], [8.32, 9.58, 6.52], [7.75, 9.0, 0.54], [2.17, 10.12, 3.75], [0.1, 0.74, 0.09], [9.35, 2.16, 2.18], [5.99, 8.03, 9.69], [1.75, 2.73, 10.02], [4.24, 3.15, 9.39], [10.1, 10.04, 8.41], [8.18, 9.43, 2.97], [10.61, 0.18, 3.04], [8.82, 1.02, 4.63], [2.09, 9.4, 0.35], [1.43, 5.75, 3.5], [10.26, 3.03, 9.81], [0.64, 4.26, 6.22], [8.74, 7.89, 8.68], [9.91, 5.46, 1.0], [5.06, 10.54, 7.91], [0.29, 7.57, 9.91], [1.83, 9.62, 8.26], [2.11, 4.77, 1.13], [2.43, 8.26, 5.37], [10.82, 2.7, 4.28], [7.32, 6.11, 10.83], [5.14, 1.75, 0.69], [3.97, 7.44, 7.52], [6.92, 1.81, 2.65], [10.57, 9.18, 1.05], [5.25, 0.97, 5.53], [3.02, 5.27, 6.12], [2.28, 5.45, 8.8], [6.52, 7.29, 6.79], [3.36, 0.87, 9.36], [2.75, 3.16, 4.91], [9.0, 3.45, 6.15], [0.61, 1.11, 8.35], [5.04, 5.61, 9.02], [3.61, 6.71, 2.31], [10.84, 7.44, 7.22], [5.52, 10.31, 10.67], [4.8, 0.07, 2.88], [9.79, 5.27, 4.55], [7.64, 5.2, 7.67], [5.91, 8.1, 2.16], [0.56, 10.31, 6.09], [2.55, 2.8, 7.43]], "Si": [[10.24, 7.12, 8.64], [0.32, 1.78, 9.84], [2.12, 6.07, 2.09], [8.31, 5.57, 1.04], [0.6, 10.48, 7.81], [3.54, 6.41, 8.76], [5.05, 7.64, 6.28], [7.5, 8.32, 2.05], [8.65, 9.44, 8.06], [6.7, 9.33, 10.24], [0.82, 8.37, 0.33], [2.25, 3.87, 6.26], [10.27, 3.89, 5.26], [9.93, 1.54, 3.58], [5.38, 1.45, 2.25], [4.69, 10.68, 6.38], [2.93, 2.31, 8.9], [7.89, 2.52, 1.52], [1.97, 9.78, 5.34], [5.32, 4.25, 9.92]], "Y": [[0.6, 4.96, 10.31], [0.96, 6.66, 5.54], [3.15, 1.25, 4.0], [3.58, 9.6, 9.49], [4.17, 8.67, 3.5], [3.25, 2.89, 0.94], [4.33, 4.71, 4.34], [7.66, 5.63, 5.7], [5.1, 6.77, 0.48], [9.23, 10.8, 1.11], [6.05, 1.26, 9.5], [7.13, 2.08, 5.63], [8.54, 3.52, 8.46], [9.53, 9.67, 4.71]]}}, "density": {"method": "The volume that VASP's r²SCAN+rVV10 gave after the learned potential's quench.", "known_error": "It was 4% from the measured density (root mean square) in 45 oxide glasses and dense films.", "g_per_cm3": 3.69}, "thermal_conductivity": {"method": "Calculated by the harmonic theory of Allen and Feldman, in r²SCAN+rVV10 without spin, by our plane-wave PAW DFT code. That relaxed the cell's atoms again at its volume, to 0.003 eV/Å, and found its force constants by perturbation theory, at 500 eV and Γ. They were interpolated to 4×4×4 wavevectors, with the long-ranged forces of the Born charges. A mode's diffusivity sums its couplings to the others by the heat flux, and we gave that sum's delta function a Gaussian's standard deviation of 1.3 meV, which is four spacings of the lower half of the modes. The modes have Bose–Einstein statistics, and the structure is frozen at every temperature. Anharmonicity, the long free paths of sound waves, any electrons' heat and a film's interfaces are left out.", "known_error": "It usually reads low, and it failed its check on films. For about 55 bulk oxide glasses at room temperature, it gave a median 0.8 of the measured value, and 0.65 to 1.1 for eight in ten. About a quarter of those were measured as diffusivities, which we multiplied by our own heat capacities. For 19 oxide and nitride films the median was 0.8 too, but that range was 0.5 to 1.6, and it predicted the changes between one laboratory's films no better than assuming none. In–Zn and In–Ga–Zn oxides read 0.45 to 0.75, and no oxide of Hf or Zr could be checked. Other temperatures are nearly unchecked, and the cold values can be much lower still, as Si₃N₄'s was at 100 K.", "at_300_k_w_per_m_k": 0.764, "along_x_y_and_z_at_300_k_w_per_m_k": [0.756, 0.834, 0.701], "by_temperature_w_per_m_k": {"100 K": 0.405, "150 K": 0.549, "200 K": 0.646, "250 K": 0.714, "300 K": 0.764, "400 K": 0.83, "500 K": 0.87, "600 K": 0.896}}, "dielectric_response": {"method": "Perturbation theory in r²SCAN+rVV10 by our DFT code, on a shifted 2×2×2 mesh, with the ions' part from the harmonic modes at Γ. One soft mode can dominate that part in a cell.", "known_error": "These weren't themselves checked against measurements. In 356 oxide cells both constants were a median 2% above those of a method in VASP, whose static constant erred by about 25% against measured oxides. That one was 1.6 to 1.8 times too high for five of nine films with much La or Zr, and only 0.4 to 0.6 of the four highest measured constants, those of Nb₂O₅, SrTa₂O₆, LaLuO₃ and a bismuth borate.", "electronic_dielectric_constant": 2.98, "static_dielectric_constant": 9.31, "mean_born_charges_e": {"Mg": 2.14, "O": -1.91, "Si": 3.24, "Y": 3.63}}, "run_times": ["r²SCAN+rVV10 relaxation, perturbation theory with a field and Allen–Feldman sums in our DFT code (101 atoms): 410 s on 16 vCPUs (AMD EPYC)."]}